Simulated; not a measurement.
{"formula": "SrAuSb", "space_group": "P6_3/mmc", "property": "plasma frequency and Fermi velocity", "method": {"name": "r²SCAN+rVV10", "program": "The DFT code and BoltzTraP2 26.3.1", "known_error": "In our tests on 28 metals, its plasma frequencies missed the measured ones by 13% in the median and were mostly too high, most of all in the magnets Fe and FeSn, at 1.7 and 2.6 times the measured."}, "caution": "Some of these results are doubtful; see the notes after them.", "values": {"plasma_frequency_eV": null, "rms_fermi_velocity_1e5_m_per_s": null, "resistivity_times_mean_free_path_1e-16_ohm_m2": null}, "structure": {"cell": {"a": 4.7, "c": 8.68}, "sites": [["Sr", "2a", 0, 0, 0], ["Au", "2c", "1/3", "2/3", 0.25], ["Sb", "2d", "1/3", "2/3", 0.75]], "relaxed_in": "r²SCAN+rVV10", "starting_structure": "a calculated one from the Open Quantum Materials Database"}, "ground_state": {"method": "r²SCAN+rVV10", "program": "dft", "energy_above_hull_meV_per_atom": 0, "magnetic_order": "none"}, "notes_on_the_results": {"notes": ["The sums over the Fermi surface are at 300 K, without spin–orbit coupling. The plasma frequency is Drude's, unscreened. All electrons are taken to have one mean free path λ, which isn't calculated. Correlations that make electrons heavier are left out. The figures below failed a check, so they are only a guide, and aren't given as values.", "The plasma frequency is 1.45 eV in the ab plane and 0.42 along c, with a root mean square of 1.21. The root-mean-square velocity is 7.97 × 10⁵ m/s. On their own k-mesh, these sums have 0.024 states per eV and atom at the Fermi level.", "The resistivity times λ is 210 × 10⁻¹⁶ Ω m² in the ab plane and 1400 along c, with a harmonic mean of 293. A product of over 999 isn't given as a value, since it is only rough, and the k-mesh's noise can make it far too low.", "These figures fail our check of the slopes at some points, where the interpolated ones are about 13% too shallow.", "The remaining notes are on the crystal's structure and ground state.", "The crystal's relaxation began in space group P6_3mc with 6 atoms in the primitive cell, and ended within 0.03 Å of the higher symmetry of space group P6_3/mmc.", "Learned potentials relaxed some other structures of this formula and put them higher, and DFT didn't calculate them, so one may still be lower."]}, "run_times": {"this_property": ["r²SCAN+rVV10 single point with band energies, 2 runs (6 atoms, 405 k-points): 15 s (bands at 56 k-points) and 15 s (bands at 120 k-points) on 4 vCPUs (AMD EPYC).", "r²SCAN+rVV10 single point with band energies, 18 runs (6 atoms, 405 k-points): from 9 s (bands at 320 k-points) to 29 s (bands at 2,006 k-points) on 16 vCPUs (AMD EPYC), summing to 5.1 min.", "BoltzTraP2, band interpolation and Boltzmann transport, 5 runs (6 atoms, 6 bands): from 3 s (56 irreducible k-points) to 22 s (1,617 irreducible k-points) on 4 vCPUs (AMD EPYC), summing to 42 s.", "BoltzTraP2, band interpolation and Boltzmann transport, 2 runs (6 atoms, 6 bands): 1.9 min (4,480 irreducible k-points) and 15 min (12,034 irreducible k-points) on 32 vCPUs (AMD EPYC).", "Together these used 10 vCPU-hours."]}}